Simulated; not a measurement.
{"formula": "LiIn2TiCl6", "space_group": "P-1", "property": "altermagnetism and spin splitting", "method": {"name": "r²SCAN+U (U = 1.4 eV on Ti)", "program": "dft", "known_error": "Its classing of a given order agreed with a second analysis for all 137 antiferromagnets in our tests, so it is as sure as the calculated order and structure."}, "notes": ["The remaining notes are on the crystal's structure and ground state.", "In our tests on five chlorides and bromides, the gap in r²SCAN with a U was up to 1.5 eV too narrow.", "r²SCAN+U can choose the wrong magnetic order, or give one to a crystal that really has none.", "A U can give moments to a compound with one d electron that really has none, as it does the metal SrVO₃, and VO₂, whose ions really pair.", "With a U, an order of the d orbitals can distort a crystal far more than it really does."], "structure": {"cell": {"a": 6.924, "b": 6.939, "c": 7.055, "alpha": 118.89, "beta": 119.22, "gamma": 90.62}, "sites": [["Li", "1a", 0, 0, 0], ["In", "2i", 0.2528, 0.7641, 0.5168], ["Ti", "1e", 0.5, 0.5, 0], ["Cl", "2i", 0.2274, 0.3055, 0.0176], ["Cl", "2i", 0.245, 0.2474, 0.5177], ["Cl", "2i", 0.2946, 0.7873, 0.9995]], "relaxed_in": "r²SCAN+U (U = 1.4 eV on Ti)", "starting_structure": "a calculated one from the Alexandria database"}, "values": {"is_altermagnet": false, "largest_spin_moment_within_a_sphere_μB": 0.83}, "ground_state": {"method": "r²SCAN+U", "program": "dft", "energy_above_hull_meV_per_atom": 2, "magnetic_order": "antiferromagnetic"}, "notes_on_the_results": {"notes": ["In the calculated order, spins are opposed in all of the Ti–Ti pairs at 6.92 Å and in all at 6.94 Å. The real crystal's pattern can be another.", "It isn't an altermagnet, since a translation takes one spin's atoms to the other's, which makes the two spins' bands the same at every k-point. None of the orders that were searched is one.", "The remaining notes are on the crystal's structure and ground state.", "The crystal's relaxation began in space group R-3 with 10 atoms in the primitive cell, and didn't keep that symmetry."]}}